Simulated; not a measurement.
{"formula": "Cu2MgTiS4", "space_group": "I-42m", "property": "point defect", "of": {"defect": "Nb on Ti's site"}, "method": {"name": "HSE06 supercell at one k-point, with the atoms held where r²SCAN left them after a search in PBEsol, and corrected for its size", "program": "VASP 6.6.1, with our DFT code for the band gap and the permittivities, and pydefect 0.10.1 for the correction"}, "notes": ["Charges from +1 to −1 were calculated, in a supercell of 48 atoms whose images lie 10.1 Å apart. There, at one mean-value k-point, away from Γ, VASP relaxed ten defect structures with PBEsol, and then, with r²SCAN, the best at each charge that the defect held. A relaxation stops, often at its first step in the second functional, once it is predicted to gain under 4 meV more in the first or 8 meV in the second, and that gain is counted. One that runs out of steps may have up to 50 meV left. The size correction (after Kumagai and Oba) uses a static permittivity of 11.0 to 13.0 by axis.", "VASP then ran HSE06 on four of the defect's structures and on the perfect cell, with the atoms held. Those are the states that were stable in r²SCAN or might become so, with any other spin that lay lowest in PBEsol but that neither of the two could hold, and the hybrid hasn't tested any other charge. The valence-band top is the perfect cell's highest level, moved by r²SCAN's step from its k-point to the true top, and the gap of 1.9 eV is HSE06's by our DFT code.", "Each charge's spin was chosen at a k-point that splits degenerate levels, and in PBEsol unless another came close there, so a higher one may be the true one. Only the nearest neighbours are listed, so longer bonds may be left out.", "The remaining notes are on the crystal's structure and ground state.", "r²SCAN puts Cu's and Ag's filled d levels too high, so such a compound's gap is typically 0.6 to 1.1 eV too narrow, and can close."], "caution": "Some of these results are doubtful; see the notes after them.", "values": {"host_band_gap_eV": 1.95, "stable_charges": [1, 0, -1], "further_charges_may_be_stable": true, "transition_levels": [{"charges": "+1/0", "above_valence_band_eV": 1.15, "below_conduction_band_eV": 0.8}, {"charges": "0/-1", "above_valence_band_eV": 1.92, "below_conduction_band_eV": 0.03}]}, "structure": {"cell": {"a": 5.466, "c": 10.481}, "sites": [["Cu", "4d", 0, 0.5, 0.25], ["Mg", "2a", 0, 0, 0], ["Ti", "2b", 0, 0, 0.5], ["S", "8i", 0.2373, 0.2373, 0.3694]], "relaxed_in": "r²SCAN", "starting_structure": "a calculated one from the Alexandria database"}, "ground_state": {"method": "r²SCAN", "program": "our DFT code", "energy_above_hull_meV_per_atom": 45, "magnetic_order": "none"}, "notes_on_the_results": {"notes": ["As the Fermi level rises through the gap, the defect's charge goes from +1 to 0, then −1. (+1/0) lies 1.15 eV above the valence-band top and 0.80 eV below the conduction-band bottom. (0/−1) lies 1.92 eV above the valence-band top and 0.03 eV below the conduction-band bottom.", "Counting from the valence-band top, the study from r²SCAN's energies, in the same gap, has (+1/0) at 1.42 eV.", "At a charge of +1, it has 4 S at 2.32 Å, where Ti had 4 S at 2.29 Å. At a charge of 0, with one unpaired electron and 88% of the atoms' spin on one Nb, it has 4 S at 2.35 Å, where Ti had 4 S at 2.29 Å. At a charge of −1, with two unpaired electrons and 78% of the atoms' spin on one Nb, it has 4 S at 2.40 Å, where Ti had 4 S at 2.29 Å.", "Where Nb has a partly filled d or f shell, its levels are less sure, since its structures and spins come from semilocal functionals, and a hybrid too can misplace such a shell. At a charge of −1 the extra electrons spread widely from each of the search's usual starting structures that settled in PBEsol, whose conduction band lies too low. So three distorted starting structures were relaxed again at a k-point where that band lies 0.12 eV higher. None gave a settled structure with those electrons localised in the gap. A DX centre isn't ruled out.", "The level (0/−1) lies so near the conduction-band bottom that the charge −1 may not be stable."], "on_the_method": {"known_error": "Twenty donors' levels were 0.13 eV from measured ones on average, but the eight deeper than 0.1 eV were 0.3 off and the worst 1.2."}}, "run_times": {"this_property": ["Our DFT code, r²SCAN single point (8 atoms, 75 k-points): 9 s on 4 vCPUs (Intel Xeon).", "Our DFT code, HSE06 single point with band energies (8 atoms, 5×5×5 k-mesh, bands at 4 k-points): 45 s on 16 vCPUs (AMD EPYC).", "Our DFT code, r²SCAN single point with band energies (8 atoms, 147 k-points, bands at 4 k-points): 10 s on 4 vCPUs (Intel Xeon).", "Our DFT code, r²SCAN DFPT Γ-point phonons, permittivity and Born charges with their ground state (8 atoms, 147 k-points, further k-points of its own for the field's response): 55 s on 16 vCPUs (Intel Xeon).", "pydefect, finite-size charge corrections, 17 runs: 2 to 4 s each on 4 vCPUs, summing to 39 s.", "Its runs, timed or not, include those on the perfect crystal, and the semilocal search for the defect's structures."]}}